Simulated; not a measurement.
{"series": "Core levels of the products of the adsorption of the methylaluminium chlorides on Si₀.₅Ge₀.₅(100)-(2×1), with one Cl on each dimer atom", "what_changes": "the number of Cl", "about": "These values are gathered from the members' own records, and the series may have further members that aren't given here. A pair of members is compared in the methods that have both. The methods disagree on it if two put it in opposite orders, each by more than any stated margin, and it's otherwise too close to tell if one is within that margin. Signs are counted likewise. A percentage is null where the mean size is within the margin. Agreement between methods doesn't show that they're right.", "quantities": [{"quantity": "Al 2p3/2 binding energy from the clean face's vacuum level, in eV", "methods_and_checks": ["Plane-wave PAW DFT in VASP 6.6.1, as the difference of total energies with and without a core hole, corrected on a surface for the hole's periodic images. Each functional takes the same structure, which r²SCAN+rVV10 in our DFT code relaxed, mostly from a learned potential's proposal. Each element's binding energies are tied to one measured line, so the functionals' agreement on their size shows little, and it's their changes between members that test them. The runs have a frozen core, and on our test molecules r²SCAN's 2p shifts of Al, Si, P and S were on average 6 to 7% larger than all-electron PySCF's, by up to 0.6 eV, and some metals' were off by as large a share or more. A small shift whose initial- and final-state parts nearly cancel can be off by a larger one. A member with unlike atoms of an element gives the sort that its note names. Unless the quantity names an element, that atom can be of another element from one member to the next, as the one that binds comes first. Outside metals each face has its own zero, its vacuum level, so a change of binding energy between faces includes that of their potentials, and spectra wouldn't show it as it stands. Members can differ in their site and coverage, and their own records have the known errors."], "members": [{"member": "AlMe3", "note": "2p3/2 of Al in C2H6Al, bonded to 2 C, and to 2 Cl of the surface; its sort is unchecked against measurements", "r²SCAN": 78.94, "HSE06": 78.92, "PBEsol": 78.77}, {"member": "AlMe2Cl", "note": "2p3/2 of Al in CH3AlCl, bonded to C and Cl, and to 2 Cl of the surface; its sort is unchecked against measurements", "r²SCAN": 79.74, "HSE06": 79.73, "PBEsol": 79.5}], "agreement": {"margin": 0.1, "all methods": {"on_each_member's_sign": {"agree": 2, "disagree": 0}, "on_each_pair's_order": {"agree": 1, "disagree": 0}}, "HSE06 against r²SCAN": {"on_each_member's_sign": {"agree": 2, "disagree": 0}, "on_each_pair's_order": {"agree": 1, "disagree": 0}, "mean_difference": -0.015, "mean_absolute_difference_as_percent_of_the_mean_size": 0.0, "mean_absolute_difference_in_changes_between_members_as_percent_of_their_mean_size": 1.3}, "PBEsol against r²SCAN": {"on_each_member's_sign": {"agree": 2, "disagree": 0}, "on_each_pair's_order": {"agree": 1, "disagree": 0}, "mean_difference": -0.205, "mean_absolute_difference_as_percent_of_the_mean_size": 0.3, "mean_absolute_difference_in_changes_between_members_as_percent_of_their_mean_size": 8.7}}}, {"quantity": "shift of the named atom's line from the free molecule's, in eV", "methods_and_checks": ["Plane-wave PAW DFT in VASP 6.6.1, as the difference of total energies with and without a core hole, corrected on a surface for the hole's periodic images. Each functional takes the same structure, which r²SCAN+rVV10 in our DFT code relaxed, mostly from a learned potential's proposal. Each element's binding energies are tied to one measured line, so the functionals' agreement on their size shows little, and it's their changes between members that test them. The runs have a frozen core, and on our test molecules r²SCAN's 2p shifts of Al, Si, P and S were on average 6 to 7% larger than all-electron PySCF's, by up to 0.6 eV, and some metals' were off by as large a share or more. A small shift whose initial- and final-state parts nearly cancel can be off by a larger one. A member with unlike atoms of an element gives the sort that its note names. Unless the quantity names an element, that atom can be of another element from one member to the next, as the one that binds comes first. Outside metals each face has its own zero, its vacuum level, so a change of binding energy between faces includes that of their potentials, and spectra wouldn't show it as it stands. Members can differ in their site and coverage, and their own records have the known errors."], "members": [{"member": "AlMe3", "note": "2p3/2 of Al in C2H6Al, bonded to 2 C, and to 2 Cl of the surface; counted from free AlMe3's Al bonded to 3 C; its sort is unchecked against measurements", "r²SCAN": -0.4, "HSE06": -0.38, "PBEsol": -0.54}, {"member": "AlMe2Cl", "note": "2p3/2 of Al in CH3AlCl, bonded to C and Cl, and to 2 Cl of the surface; counted from free AlMe2Cl's Al bonded to 2 C and Cl; its sort is unchecked against measurements", "r²SCAN": -0.71, "HSE06": -0.71, "PBEsol": -0.86}], "agreement": {"margin": 0.1, "all methods": {"on_each_member's_sign": {"agree": 2, "disagree": 0}, "on_each_pair's_order": {"agree": 1, "disagree": 0}}, "HSE06 against r²SCAN": {"on_each_member's_sign": {"agree": 2, "disagree": 0}, "on_each_pair's_order": {"agree": 1, "disagree": 0}, "mean_difference": 0.01, "mean_absolute_difference_as_percent_of_the_mean_size": 1.8, "mean_absolute_difference_in_changes_between_members_as_percent_of_their_mean_size": 6.5}, "PBEsol against r²SCAN": {"on_each_member's_sign": {"agree": 2, "disagree": 0}, "on_each_pair's_order": {"agree": 1, "disagree": 0}, "mean_difference": -0.145, "mean_absolute_difference_as_percent_of_the_mean_size": 26.1, "mean_absolute_difference_in_changes_between_members_as_percent_of_their_mean_size": 3.2}}}, {"quantity": "C 1s binding energy from the clean face's vacuum level, in eV", "methods_and_checks": ["Plane-wave PAW DFT in VASP 6.6.1, as the difference of total energies with and without a core hole, corrected on a surface for the hole's periodic images. Each functional takes the same structure, which r²SCAN+rVV10 in our DFT code relaxed, mostly from a learned potential's proposal. Each element's binding energies are tied to one measured line, so the functionals' agreement on their size shows little, and it's their changes between members that test them. The runs have a frozen core, and on our test molecules r²SCAN's 2p shifts of Al, Si, P and S were on average 6 to 7% larger than all-electron PySCF's, by up to 0.6 eV, and some metals' were off by as large a share or more. A small shift whose initial- and final-state parts nearly cancel can be off by a larger one. A member with unlike atoms of an element gives the sort that its note names. Unless the quantity names an element, that atom can be of another element from one member to the next, as the one that binds comes first. Outside metals each face has its own zero, its vacuum level, so a change of binding energy between faces includes that of their potentials, and spectra wouldn't show it as it stands. Members can differ in their site and coverage, and their own records have the known errors."], "members": [{"member": "AlMe3", "note": "1s of C in CH3, bonded to 3 H, and to Si of the surface; its sort is unchecked against measurements", "r²SCAN": 289.19, "HSE06": 289.23, "PBEsol": 289.16}, {"member": "AlMe2Cl", "note": "1s of C in CH3, bonded to 3 H, and to Si of the surface; its sort is unchecked against measurements", "r²SCAN": 288.99, "HSE06": 289.02, "PBEsol": 288.97}], "agreement": {"margin": 0.1, "all methods": {"on_each_member's_sign": {"agree": 2, "disagree": 0}, "on_each_pair's_order": {"agree": 1, "disagree": 0}}, "HSE06 against r²SCAN": {"on_each_member's_sign": {"agree": 2, "disagree": 0}, "on_each_pair's_order": {"agree": 1, "disagree": 0}, "mean_difference": 0.035, "mean_absolute_difference_as_percent_of_the_mean_size": 0.0, "mean_absolute_difference_in_changes_between_members_as_percent_of_their_mean_size": 5.0}, "PBEsol against r²SCAN": {"on_each_member's_sign": {"agree": 2, "disagree": 0}, "on_each_pair's_order": {"agree": 1, "disagree": 0}, "mean_difference": -0.025, "mean_absolute_difference_as_percent_of_the_mean_size": 0.0, "mean_absolute_difference_in_changes_between_members_as_percent_of_their_mean_size": 5.0}}}, {"quantity": "shift from the substrate's own line, of a surface atom that the species has changed, in eV", "methods_and_checks": ["Plane-wave PAW DFT in VASP 6.6.1, as the difference of total energies with and without a core hole, corrected on a surface for the hole's periodic images. Each functional takes the same structure, which r²SCAN+rVV10 in our DFT code relaxed, mostly from a learned potential's proposal. Each element's binding energies are tied to one measured line, so the functionals' agreement on their size shows little, and it's their changes between members that test them. The runs have a frozen core, and on our test molecules r²SCAN's 2p shifts of Al, Si, P and S were on average 6 to 7% larger than all-electron PySCF's, by up to 0.6 eV, and some metals' were off by as large a share or more. A small shift whose initial- and final-state parts nearly cancel can be off by a larger one. A member with unlike atoms of an element gives the sort that its note names. Unless the quantity names an element, that atom can be of another element from one member to the next, as the one that binds comes first. Outside metals each face has its own zero, its vacuum level, so a change of binding energy between faces includes that of their potentials, and spectra wouldn't show it as it stands. Members can differ in their site and coverage, and their own records have the known errors."], "members": [{"member": "AlMe3", "note": "2p3/2 of surface Si bonded to Si and 2 Ge, and to C of the species; its sort is unchecked against measurements", "r²SCAN": 0.09, "HSE06": 0.08, "PBEsol": 0.07}, {"member": "AlMe2Cl", "note": "2p3/2 of surface Si bonded to Si and 2 Ge, and to C of the species; its sort is unchecked against measurements", "r²SCAN": 0.02, "HSE06": 0.01, "PBEsol": 0.0}], "agreement": {"margin": 0.1, "all methods": {"on_each_member's_sign": {"agree": 0, "disagree": 0, "too_close_to_tell": 2}, "on_each_pair's_order": {"agree": 0, "disagree": 0, "too_close_to_tell": 1}}, "HSE06 against r²SCAN": {"on_each_member's_sign": {"agree": 0, "disagree": 0, "too_close_to_tell": 2}, "on_each_pair's_order": {"agree": 0, "disagree": 0, "too_close_to_tell": 1}, "mean_difference": -0.01, "mean_absolute_difference_as_percent_of_the_mean_size": null, "mean_absolute_difference_in_changes_between_members_as_percent_of_their_mean_size": null}, "PBEsol against r²SCAN": {"on_each_member's_sign": {"agree": 0, "disagree": 0, "too_close_to_tell": 2}, "on_each_pair's_order": {"agree": 0, "disagree": 0, "too_close_to_tell": 1}, "mean_difference": -0.02, "mean_absolute_difference_as_percent_of_the_mean_size": null, "mean_absolute_difference_in_changes_between_members_as_percent_of_their_mean_size": null}}}]}